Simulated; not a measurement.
{"formula": "Co2VSe4", "space_group": "C2/m", "property": "relaxed structure and formation energy", "method": {"name": "r²SCAN", "program": "dft", "known_error": "On magnetic metals in our tests, it missed measured formation enthalpies by 0.08 eV per atom and volumes by 2% on average. Its competing phases and elements may have used any of our builds. Put on one zero, their energies agreed within 0.13 meV per atom in nine of ten, but about one magnetic run in fifty ended in another state."}, "notes": ["A learned potential took the relaxation's first steps, and DFT finished it. No distortion of lower symmetry was looked for, except any that an order of spins or orbitals brings, so the crystal may be unstable against one.", "The hull is built from a list of measured and predicted phases of these elements, in the same method. Most of those were relaxed by a learned potential and then loosely by DFT, which in a few left the potential's cell as it was.", "In our tests the cohesive energies of 22 transition metals missed by 0.4 eV per atom on average, and a compound carries its elements' errors in proportion.", "The states at the Fermi level are averaged over about 0.1 eV.", "A label such as Se1 counts that element's sites, in the structure's order.", "Our list of phases has no other structure of this formula, so none was compared.", "The relaxed crystal is itself among the listed phases, one from the Materials Project.", "Without a U, r²SCAN can turn an insulating sulfide or selenide with moments into a metal, as r²SCAN did GaV₄S₈ in our tests, though most such metals had no gap in HSE06 either.", "r²SCAN can give a metal moments that are too large, or that the real one lacks, and can choose the wrong order."], "structure": {"cell": {"a": 12.568, "b": 3.609, "c": 6.251, "beta": 119.83}, "sites": [["Co", "4i", 0.2537, 0, 0.2667], ["V", "2a", 0, 0, 0], ["Se", "4i", 0.1344, 0, 0.4656], ["Se", "4i", 0.3661, 0, 0.0366]], "relaxed_in": "r²SCAN", "before_relaxation": {"source": "a calculated one from the Materials Project", "space_group": "C2/m", "cell": {"a": 12.555, "b": 3.501, "c": 6.348, "beta": 120.23}, "sites": [["Co", "4i", 0.2572, 0, 0.274], ["V", "2a", 0, 0, 0], ["Se", "4i", 0.1322, 0, 0.4572], ["Se", "4i", 0.364, 0, 0.0345]]}}, "values": {"formation_energy_eV_per_atom": -0.535, "energy_above_hull_meV_per_atom": 40, "cohesive_energy_eV_per_atom": 4.0, "band_gap_eV": 0.0, "states_at_fermi_level_per_eV_per_atom": 0.37, "unenhanced_sommerfeld_coefficient_mJ_per_K2_per_mol_of_atoms": 0.87, "density_g_per_cm3": 6.54, "volume_Å3_per_atom": 17.57, "magnetic_order": "ferromagnetic", "kind_of_order_is_decided_in_this_method": true, "net_moment_μB_per_formula_unit": 3.0, "dimensions_of_bonding": 3, "is_polar": false, "nearest_neighbours_Å": {"Co–Se": 2.38, "V–Se": 2.54}, "neighbours": {"Co": "6 Se at 2.38 to 2.51 Å and 1 V at 2.77 Å [CoSe₆ octahedron, angles 82 to 98°]", "V": "6 Se (2 at 2.54 and 4 at 2.55 Å) and 2 Co at 2.77 Å [VSe₆ octahedron]", "Se1": "3 Co (1 at 2.38 and 2 at 2.39 Å) and 1 V at 2.54 Å", "Se2": "3 Co (1 at 2.47 and 2 at 2.51 Å) and 2 V at 2.55 Å"}, "shortest_distances_of_other_pairs_Å": {"Co–Co": 3.47, "V–V": 3.61}, "lowest_mixture_of_other_formulas": [{"formula": "Co3Se4", "space_group": "Fd-3m", "share_of_atoms": 0.667, "formation_energy_eV_per_atom": -0.339, "structure_is_from": "the Materials Project"}, {"formula": "V3Se4", "space_group": "C2/m", "share_of_atoms": 0.333, "formation_energy_eV_per_atom": -1.047, "structure_is_from": "the Materials Project"}], "energy_above_that_mixture_meV_per_atom": 40}, "notes_on_the_results": {"notes": ["Through its 6 Se, Co shares a face with 1 V, edges with 6 Co, and corners with 6 V. Through its 6 Se, V shares faces with 2 Co, edges with 2 V, and corners with 12 Co.", "The formation energy is relative to ferromagnetic fcc Co (lower in r²SCAN than its usual form), bcc V and trigonal Se."]}, "run_times": {"relaxation_and_ground_state": ["The learned potential PET-OMat, first guess at the structure, which DFT may not use (7 atoms): 10 s on 4 vCPUs (AMD EPYC).", "r²SCAN single point, 2 runs (7 atoms): 13 s (96 k-points, spin-polarised) and 16 s (384 k-points, light settings) on 4 vCPUs (AMD EPYC).", "r²SCAN single point, 23 runs (spin-polarised): from 9 s (7 atoms, 384 k-points, light settings) to 77 s (7 atoms, 324 k-points, light settings) on 16 vCPUs (AMD EPYC), summing to 7.0 min.", "r²SCAN relaxation, 3 runs (spin-polarised): from 21 s (14 atoms, 180 k-points, 5 steps) to 85 s (14 atoms, 180 k-points, 8 steps) on 16 vCPUs (AMD EPYC), summing to 2.1 min.", "r²SCAN single point with band energies, 3 runs (7 atoms, 768 k-points, spin-polarised): from 19 s (bands at 15 k-points) to 28 s (bands at 483 k-points) on 16 vCPUs (AMD EPYC), summing to 67 s.", "Together these used 2.8 vCPU-hours."]}}